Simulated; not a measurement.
{"title": "Electromigration barriers: the Ni vacancy on NiAl(111)", "crystal": {"formula": "NiAl", "structure": "CsCl type", "space group": "Pm-3m (221)", "r²SCAN conventional cell's edges in Å, and its angles": [2.864, 2.864, 2.864, 90.0, 90.0, 90.0]}, "face": "An ideal cut, bare and relaxed, with no search for a reconstruction or segregation. It has Al outermost. Of this plane's 2 ideal cuts it's the lowest in r²SCAN, at the exact composition. Those cuts are all between whole layers. A face with only part of its top layer wasn't among them, and can be lower.", "method": "Plane-wave PAW DFT, in a periodic slab of 99 atoms, 8.2 Å thick, with its lowest layers held, about 15 Å of vacuum and a dipole correction, at the perfect crystal's lattice at 0 K, with no spin–orbit coupling or zero-point energy. The learned potential PET-MAD proposed the starting structures, and gives none of the values. Structures and vibrations are r²SCAN's, without spin, with 0.25 eV of Gaussian smearing and k-points about 0.26 Å⁻¹ apart. Energies are single points on an interpolated mesh that is twice as fine, extrapolated from 0.15 eV of smearing to none, each with a search for lower electronic and magnetic states at 0.30 Å⁻¹. PBEsol and RPBE take those structures, scaled to their own volumes of the crystal. The smooth cutoff's middle is 480 eV in r²SCAN and 360 eV in the others. The vibrations of the saddle of hop 4, the saddle of hop 6 and the saddle of hop 7 were run separately, in 19 minutes on an H100, and aren't among its listed runs.", "lab_check": "This method missed its lab check. The main method differed from 11 measured barriers of a metal's own adatom, on faces of Al, Cu, Ir, Rh and W, by 22% on average (9 too high), and gave no value for 1 more. Our limit for passing is 20%. Vacancies, formation energies and compounds' faces are unchecked.", "our_tests": "In r²SCAN, on pure metals, larger slabs moved 47 defects' easiest barriers on average by 5% of their mean size (0.29 eV at most, and 8 by over 10%), their formation energies by 10% (0.22 eV, and 22), and 39 activation energies by 4% (0.28 eV, and 7). Denser k-points moved barriers and activation energies by under 1% on average, and δD's prefactor by up to twofold. Compounds' faces weren't tested so. A search can miss a lower form or route. ", "about": "As this defect travels it carries 1 Ni atom the other way. A migration barrier is the highest saddle of the lowest route found on which the defect advances without end, over the lowest form that has the same atoms, which needn't lie on that route. How much it carries depends on its number too, so the activation energy adds its formation energy, with atoms taken from or given to the bulk. That is an effective energy at 300 °C, with the chemical potentials that the bulk's single defects set at the exact composition. δD is its number per area in equilibrium, with its vibrations' entropy, times its diffusion coefficient and an atom's volume, on a terrace with no steps or thermal expansion. Neither δD nor the activation energy is given where it forms for under 0.15 eV in this slab, since a face with so cheap a defect wouldn't stay as it was cut. Rates are from classical harmonic transition-state theory, with the forms in equilibrium with each other, and are poor for barriers under about 0.15 eV. All methods use r²SCAN's vibrations of all the free atoms, in which any mode under 0.9 THz counts as that, but for a saddle's unstable one. Diffusion is that of a walk on the listed hops. A hop with no prefactor of its own takes that of r²SCAN's limiting one, and a form with no vibrations of its own takes the entropy of r²SCAN's lowest. The walk's count of parallel paths can be threefold off. The temperatures stand for a working chip, an accelerated test and the hottest step in making its wiring, at zero pressure. The current's force isn't calculated here. Lengths are in Å, volumes in Å³, charges in e and moments in μB. Bader charges are rough, and are left out where the program found their basins unstable.", "search": {"about": "The potential tried hops of near atoms of either element into an empty site, and of two in a chain where one alone fell back. The defect had to stay within about 5 Å across, with at most three further misplaced atoms or empty sites, and no deeper than 1.6 Å. It sought no saddle over 7 eV. r²SCAN screened the likely hops by single points, and refined the lowest routes by climbing-image elastic bands.", "on the potential": {"forms": 9, "elastic bands": 62}, "in r²SCAN": {"single points": 17, "relaxations": 9, "elastic bands": 9}}, "supercell": [[12.1499, 0.0, 0.0], [6.075, 10.5221, 0.0], [0.0, 0.0, 23.0]], "top layers of the clean face, in r²SCAN": {"Al": {"mean Bader charge": 1.56}, "Ni": {"mean Bader charge": -2.4}}, "forms, with energies over each method's lowest": [{"form": 1, "energy, eV": {"r²SCAN": 0.0, "PBEsol": 0.0, "RPBE": 0.0}, "in r²SCAN": {"parts": [{"part": "Ni vacancy", "site's depth under the top": 0.8, "neighbours": {"Al": "1 at 2.34, 3 at 2.37, 3 at 2.79", "Ni": "3 at 2.82"}, "neighbours in the perfect cell": {"Al": "1 at 2.42, 3 at 2.43, 3 at 2.49", "Ni": "3 at 2.82"}, "neighbours' mean Bader charges": {"Al": 1.46, "Ni": -2.0}}], "structure": {"elements, in order": "Al27Ni18Al27Ni26", "positions": [[0.0, 0.0, 6.5], [4.05, 2.3383, 8.1534], [2.025, 1.1691, 9.8068], [2.025, 3.5074, 6.5], [6.075, 5.8456, 8.1534], [4.05, 4.6765, 9.8068], [4.05, 7.0148, 6.5], [8.0999, 9.353, 8.1534], [6.075, 8.1839, 9.8068], [4.05, 0.0, 6.5], [8.0999, 2.3383, 8.1534], [6.075, 1.1691, 9.8068], [6.075, 3.5074, 6.5], [10.1249, 5.8456, 8.1534], [8.0999, 4.6765, 9.8068], [8.0999, 7.0148, 6.5], [12.1499, 9.353, 8.1534], [10.1249, 8.1839, 9.8068], [8.0999, 0.0, 6.5], [12.1499, 2.3383, 8.1534], [10.1249, 1.1691, 9.8068], [10.1249, 3.5074, 6.5], [14.1749, 5.8456, 8.1534], [12.1499, 4.6765, 9.8068], [12.1499, 7.0148, 6.5], [16.1999, 9.353, 8.1534], [14.1749, 8.1839, 9.8068], [2.025, 1.1691, 7.3267], [0.0, 0.0, 8.9801], [4.05, 4.6765, 7.3267], [2.025, 3.5074, 8.9801], [6.075, 8.1839, 7.3267], [4.05, 7.0148, 8.9801], [6.075, 1.1691, 7.3267], [4.05, 0.0, 8.9801], [8.0999, 4.6765, 7.3267], [6.075, 3.5074, 8.9801], [10.1249, 8.1839, 7.3267], [8.0999, 7.0148, 8.9801], [10.1249, 1.1691, 7.3267], [8.0999, 0.0, 8.9801], [12.1499, 4.6765, 7.3267], [10.1249, 3.5074, 8.9801], [14.1749, 8.1839, 7.3267], [12.1499, 7.0148, 8.9801], [0.0, 0.0001, 11.5374], [4.0906, 2.3618, 13.1064], [2.2903, 1.3225, 14.7705], [2.0178, 3.5035, 11.4606], [6.0747, 5.7986, 13.1066], [4.0576, 4.672, 14.6991], [4.0497, 7.0229, 11.4606], [8.0487, 9.3826, 13.2166], [6.075, 7.8779, 14.7704], [4.043, -0.0042, 11.4606], [8.0591, 2.3619, 13.1067], [6.0749, 1.1782, 14.6991], [6.0748, 3.5074, 11.4387], [10.121, 5.8434, 13.1978], [8.0919, 4.6723, 14.6991], [8.1002, 7.0229, 11.4604], [12.1498, 9.3575, 13.1977], [10.132, 8.1797, 14.7207], [8.1068, -0.0043, 11.4606], [12.1498, 2.2791, 13.2166], [9.8598, 1.3221, 14.7703], [10.132, 3.5036, 11.4606], [14.1786, 5.8435, 13.1977], [12.1499, 4.685, 14.7207], [12.1499, 7.0148, 11.4684], [16.2511, 9.3826, 13.2167], [14.1674, 8.1796, 14.7207], [4.0456, 2.3357, 10.6127], [2.045, 1.1807, 12.3267], [6.075, 5.8507, 10.6127], [4.0354, 4.6848, 12.2718], [2.0064, 3.5001, 13.8821], [8.0761, 9.3669, 10.6861], [6.075, 8.1607, 12.3264], [4.047, 7.0345, 13.8821], [8.1042, 2.3357, 10.6127], [6.0749, 1.1526, 12.2717], [4.0342, -0.0123, 13.8822], [10.1232, 5.8447, 10.6574], [8.1142, 4.685, 12.2717], [6.0749, 3.5074, 13.8482], [12.1499, 9.355, 10.6574], [10.1196, 8.1869, 12.3081], [8.1027, 7.0345, 13.8819], [12.1498, 2.3107, 10.6862], [10.1046, 1.1808, 12.3263], [8.1155, -0.0124, 13.8821], [14.1766, 5.8447, 10.6574], [12.1498, 4.6705, 12.3081], [10.1434, 3.5001, 13.8822], [16.2238, 9.3669, 10.6863], [14.1801, 8.187, 12.3081], [12.1498, 7.0148, 13.8853]]}}}, {"form": 2, "energy, eV": {"r²SCAN": 0.47, "PBEsol": 0.45, "RPBE": 0.24}, "in r²SCAN": {"parts": [{"part": "Al vacancy", "site's depth under the top": 0.0}, {"part": "Al on Ni's site", "site's depth under the top": 0.8}], "the parts' distances from each other, from an antisite's lattice site": [2.49], "other atoms far off any site, with that distance": [["Al", 0.71]]}}, {"form": 3, "energy, eV": {"r²SCAN": 0.8, "PBEsol": 0.87, "RPBE": 0.59}, "in r²SCAN": {"parts": [{"part": "Al vacancy", "site's depth under the top": 0.0}, {"part": "Ni vacancy", "site's depth under the top": 0.8}, {"part": "Al adatom", "height over the top": 0.9, "straight beneath": "Al, 2.6 down", "neighbours": {"Al": "1 at 2.52, 2 at 2.60", "Ni": "1 at 2.69, 1 at 2.77"}}], "the parts' distances from each other": [2.49, 2.66, 3.11]}}, {"form": 4, "energy, eV": {"r²SCAN": 1.02, "PBEsol": 1.06, "RPBE": 0.78}, "in r²SCAN": {"parts": [{"part": "Ni vacancy", "site's depth under the top": 0.8}, {"part": "Ni vacancy", "site's depth under the top": 0.8}, {"part": "Ni adatom", "height over the top": 0.66, "straight beneath": "Al, 2.3 down", "neighbours": {"Al": "1 at 2.28, 3 at 2.38", "Ni": "1 at 2.69"}}], "the parts' distances from each other": [4.05, 2.83, 2.83]}}, {"form": 5, "energy, eV": {"r²SCAN": 1.23, "PBEsol": 1.14, "RPBE": 0.94}, "in r²SCAN": {"parts": [{"part": "Al vacancy", "site's depth under the top": 0.0}, {"part": "Al on Ni's site", "site's depth under the top": 0.8}, {"part": "Al on Ni's site", "site's depth under the top": 0.8}, {"part": "Ni on Al's site", "site's depth under the top": 1.5}], "the parts' distances from each other, from an antisite's lattice site": [2.49, 2.49, 2.78, 4.05, 2.43, 2.43], "other atoms far off any site, with that distance": [["Al", 0.65], ["Al", 0.65]]}}, {"form": 6, "energy, eV": {"r²SCAN": 1.7, "PBEsol": 1.6, "RPBE": 1.45}, "in r²SCAN": {"parts": [{"part": "Ni vacancy", "site's depth under the top": 0.8}, {"part": "Ni vacancy", "site's depth under the top": 0.8}, {"part": "Ni on Al's site", "site's depth under the top": 1.5}, {"part": "Al adatom", "height over the top": 0.78, "straight beneath": "Al, 2.6 down", "neighbours": {"Ni": "1 at 2.55, 1 at 2.58, 1 at 2.94", "Al": "1 at 2.58, 1 at 2.66, 1 at 2.69, 1 at 2.78"}}], "the parts' distances from each other, from an antisite's lattice site": [4.05, 2.43, 4.76, 2.43, 6.26, 4.52]}}, {"form": 7, "energy, eV": {"r²SCAN": 1.83, "PBEsol": 1.87, "RPBE": 1.47}, "in r²SCAN": {"parts": [{"part": "Ni vacancy", "site's depth under the top": 0.8}, {"part": "Ni vacancy", "site's depth under the top": 0.8}, {"part": "Ni on Al's site", "site's depth under the top": 0.0}, {"part": "Al adatom", "height over the top": 1.01, "straight beneath": "Al, 2.6 down", "neighbours": {"Ni": "1 at 2.48, 1 at 2.91", "Al": "3 at 2.60"}}], "the parts' distances from each other, from an antisite's lattice site": [4.05, 2.49, 3.0, 2.49, 3.01, 2.6]}}, {"form": 8, "energy, eV": {"r²SCAN": 1.88, "PBEsol": 1.89, "RPBE": 1.64}, "in r²SCAN": {"parts": [{"part": "Ni vacancy", "site's depth under the top": 0.8}, {"part": "Ni vacancy", "site's depth under the top": 0.8}, {"part": "Ni on Al's site", "site's depth under the top": 1.5}, {"part": "Al adatom", "height over the top": 0.82, "straight beneath": "Ni, 2.5 down", "neighbours": {"Ni": "1 at 2.50, 1 at 2.59", "Al": "2 at 2.53, 1 at 2.60"}}], "the parts' distances from each other, from an antisite's lattice site": [4.05, 2.43, 2.99, 2.43, 2.99, 2.34]}}], "hops, with energies likewise": [{"hop": 1, "from form": 2, "to form": 1, "moves": ["Al goes 2.3 Å, from Ni's site to Al's site"], "saddle, eV": {"r²SCAN": 0.69, "PBEsol": 0.58, "RPBE": 0.47}}, {"hop": 2, "from form": 3, "to form": 1, "moves": ["Al goes 2.79 Å, from off the sites to Al's site"], "saddle, eV": {"r²SCAN": 0.99, "PBEsol": 0.94, "RPBE": 0.77}}, {"hop": 3, "from form": 3, "to form": 7, "moves": ["Ni goes 2.3 Å, from Ni's site to Al's site"], "saddle, eV": {"r²SCAN": 2.01, "PBEsol": 2.04, "RPBE": 1.6}, "r²SCAN Vineyard prefactor from form 1, THz": 25.0}, {"hop": 4, "from form": 8, "to form": 6, "moves": ["Al goes 2.05 Å, from off the sites to Al's site", "Al goes 2.02 Å, from Al's site to off the sites"], "saddle, eV": {"r²SCAN": 2.03, "PBEsol": 1.94, "RPBE": 1.75}, "r²SCAN Vineyard prefactor from form 1, THz": 70.0}, {"hop": 5, "from form": 4, "to form": 1, "moves": ["Ni goes 2.81 Å, from off the sites to Ni's site"], "saddle, eV": {"r²SCAN": 2.0, "PBEsol": 1.95, "RPBE": 1.66}, "r²SCAN Vineyard prefactor from form 1, THz": 53.0}, {"hop": 6, "from form": 1, "to form": 6, "moves": ["Ni goes 2.36 Å, from Ni's site to Al's site", "Al goes 2.3 Å, from Al's site to Al's site", "Al goes 1.97 Å, from Al's site to off the sites"], "saddle, eV": {"r²SCAN": 2.02, "PBEsol": 1.87, "RPBE": 1.69}, "r²SCAN Vineyard prefactor from form 1, THz": 76.0}, {"hop": 7, "from form": 1, "to form": 5, "moves": ["Ni goes 2.46 Å, from Ni's site to Al's site", "Al goes 2.26 Å, from Al's site to Ni's site", "Al goes 1.83 Å, from Al's site to Ni's site"], "saddle, eV": {"r²SCAN": 2.03, "PBEsol": 1.91, "RPBE": 1.71}, "r²SCAN Vineyard prefactor from form 1, THz": 64.0}], "directions": {"in any direction": {"the hops in one period of r²SCAN's route, each in some orientation and sense": [5, 5], "limiting hop": {"r²SCAN": 5, "PBEsol": 7, "RPBE": 3}, "migration barrier, eV": {"r²SCAN": 2.0, "PBEsol": 1.91, "RPBE": 1.6, "spread": "0.40 eV, or 22% of their mean size"}, "activation energy, with its formation, eV": {"r²SCAN": 3.08, "PBEsol": 2.95, "RPBE": 2.63, "spread": "0.45 eV, or 15% of their mean size"}, "rates": {"r²SCAN unstable mode, i THz": 3.5, "r²SCAN Vineyard prefactor from form 1, in the fixed cell, THz": 53.0, "prefactor in a method with another limiting hop or lowest form, from r²SCAN's vibrations of those, as used, THz": {"PBEsol": 64.0, "RPBE": 25.0}, "log10 of the passages over one such saddle each way, per second, over the number of defects in the lowest form": {"100 °C": {"r²SCAN": -13.3, "PBEsol": -12.0, "RPBE": -8.2, "spread": 5.1}, "300 °C": {"r²SCAN": -3.9, "PBEsol": -3.0, "RPBE": -0.7, "spread": 3.2}, "400 °C": {"r²SCAN": -1.3, "PBEsol": -0.5, "RPBE": 1.4, "spread": 2.7}}}, "log10 of the defect's own diffusion coefficient at 300 °C, in cm²/s": {"r²SCAN": -18.4, "PBEsol": -17.6, "RPBE": -15.3}, "log10 of δD, in cm³/s": {"100 °C": {"r²SCAN": -49.6, "PBEsol": -47.9, "RPBE": -44.1, "spread": 5.5}, "300 °C": {"r²SCAN": -35.1, "PBEsol": -34.0, "RPBE": -31.5, "spread": 3.6}, "400 °C": {"r²SCAN": -31.0, "PBEsol": -30.1, "RPBE": -28.1, "spread": 2.9}}, "limiting saddle, in r²SCAN": {"moving atoms": [{"element": "Ni", "off the straight line": 0.39, "neighbours": {"Al": "1 at 2.23, 1 at 2.29, 1 at 2.33"}, "Bader charge": -1.46}], "structure": {"elements, in order": "Al27Ni18Al27Ni26", "positions": [[0.0, 0.0, 6.5], [4.05, 2.3383, 8.1534], [2.025, 1.1691, 9.8068], [2.025, 3.5074, 6.5], [6.075, 5.8456, 8.1534], [4.05, 4.6765, 9.8068], [4.05, 7.0148, 6.5], [8.0999, 9.353, 8.1534], [6.075, 8.1839, 9.8068], [4.05, 0.0, 6.5], [8.0999, 2.3383, 8.1534], [6.075, 1.1691, 9.8068], [6.075, 3.5074, 6.5], [10.1249, 5.8456, 8.1534], [8.0999, 4.6765, 9.8068], [8.0999, 7.0148, 6.5], [12.1499, 9.353, 8.1534], [10.1249, 8.1839, 9.8068], [8.0999, 0.0, 6.5], [12.1499, 2.3383, 8.1534], [10.1249, 1.1691, 9.8068], [10.1249, 3.5074, 6.5], [14.1749, 5.8456, 8.1534], [12.1499, 4.6765, 9.8068], [12.1499, 7.0148, 6.5], [16.1999, 9.353, 8.1534], [14.1749, 8.1839, 9.8068], [2.025, 1.1691, 7.3267], [0.0, 0.0, 8.9801], [4.05, 4.6765, 7.3267], [2.025, 3.5074, 8.9801], [6.075, 8.1839, 7.3267], [4.05, 7.0148, 8.9801], [6.075, 1.1691, 7.3267], [4.05, 0.0, 8.9801], [8.0999, 4.6765, 7.3267], [6.075, 3.5074, 8.9801], [10.1249, 8.1839, 7.3267], [8.0999, 7.0148, 8.9801], [10.1249, 1.1691, 7.3267], [8.0999, 0.0, 8.9801], [12.1499, 4.6765, 7.3267], [10.1249, 3.5074, 8.9801], [14.1749, 8.1839, 7.3267], [12.1499, 7.0148, 8.9801], [-0.006, 0.0163, 11.5438], [3.9947, 2.3713, 13.1855], [1.9391, 0.9548, 14.7406], [2.0406, 3.519, 11.5073], [6.1164, 5.8451, 13.0749], [4.314, 4.8773, 14.7557], [4.0348, 7.0248, 11.4662], [8.0792, 9.3051, 13.0978], [6.0971, 8.0606, 14.723], [4.0554, -0.0315, 11.444], [8.0212, 2.3492, 13.0852], [6.0469, 1.1488, 14.6925], [6.0581, 3.5082, 11.4475], [10.0804, 5.8122, 13.1757], [8.0731, 4.6354, 14.6831], [8.0978, 7.0055, 11.4372], [12.0854, 9.3219, 13.1911], [10.1055, 8.182, 14.7034], [8.1084, 0.0116, 11.455], [12.2577, 2.3986, 13.0859], [9.4932, 1.273, 15.0007], [10.1339, 3.4835, 11.4762], [14.1828, 5.7973, 13.2076], [11.963, 4.6715, 14.7476], [12.1631, 7.0177, 11.4715], [16.2715, 9.4466, 13.3133], [14.127, 8.1806, 14.7108], [4.0418, 2.3313, 10.6569], [2.0868, 1.1364, 12.2614], [6.0577, 5.8561, 10.6009], [4.0552, 4.7025, 12.3203], [-0.363, 1.2753, 14.9581], [8.0727, 9.3686, 10.6297], [6.0525, 8.161, 12.2723], [4.0327, 7.075, 13.893], [8.0985, 2.3505, 10.6138], [6.0306, 1.1525, 12.2758], [3.9734, 0.0214, 13.8665], [10.1342, 5.8349, 10.6414], [8.109, 4.6623, 12.2548], [6.0167, 3.493, 13.8685], [12.1573, 9.3454, 10.6519], [10.1264, 8.1429, 12.2797], [8.0933, 7.0164, 13.8554], [12.1801, 2.3275, 10.67], [10.1025, 1.1755, 12.4277], [8.0, -0.0495, 13.8443], [14.1848, 5.832, 10.6769], [12.126, 4.7107, 12.3079], [10.1231, 3.3933, 13.934], [16.2278, 9.377, 10.7315], [14.1818, 8.2035, 12.3148], [12.1532, 6.9502, 13.9089]]}}}}, "for reference, copper's vacancy on (111), calculated alike": {"migration barrier, eV": {"r²SCAN": 0.74, "PBEsol": 0.75, "RPBE": 0.63}, "activation energy, with its formation, eV": {"r²SCAN": 1.61, "PBEsol": 1.68, "RPBE": 1.35}}, "doubts": ["Some of these results are doubtful; see the notes after them."], "notes_on_the_results": {"doubts": ["In r²SCAN the Ni adatom on (111) forms for under 0.15 eV, so in equilibrium this face wouldn't stay as it was cut."]}, "run_times": ["r²SCAN relaxation of the crystal, and its stresses in each functional, in the DFT code (2 atoms): 17 s on 16 vCPUs (AMD EPYC).", "r²SCAN relaxation of the clean face in the DFT code (11 atoms): 6 s on 16 vCPUs (AMD EPYC).", "r²SCAN relaxation (99 atoms): 18 s on 16 vCPUs (AMD EPYC).", "r²SCAN single point, with a search for lower electronic states, in the DFT code (99 atoms): 299 s on 16 vCPUs (AMD EPYC).", "PBEsol single point, with a search for lower electronic states, in the DFT code, 9 runs (98 to 99 atoms): 13 to 19 s each on one H200.", "RPBE single point, with a search for lower electronic states, in the DFT code, 10 runs (98 to 99 atoms): 14 to 20 s each on one H200.", "r²SCAN vibrations in the DFT code, 3 runs (98 to 99 atoms): 19 to 303 s each on one H200.", "search for forms and paths on a learned potential, 2 runs (98 atoms): 423 to 772 s each on 16 vCPUs (AMD EPYC).", "r²SCAN single points on proposed structures in the DFT code, 2 runs (98 atoms): 12 to 16 s each on one H200.", "r²SCAN relaxation, 5 runs (98 atoms): 9 to 12 s each on one H200.", "r²SCAN climbing-image elastic band in the DFT code, 5 runs (98 atoms): 24 to 39 s each on one H200.", "r²SCAN single point, with a search for lower electronic states, in the DFT code, 9 runs (98 atoms): 21 to 34 s each on one H200.", "PBEsol single point, with a search for lower electronic states, in the DFT code, 7 runs (98 atoms): 14 to 23 s each on one H100.", "r²SCAN single points on proposed structures in the DFT code, 2 runs (98 atoms): 9 to 20 s each on one H100.", "r²SCAN relaxation, 4 runs (98 atoms): 10 to 11 s each on one H100.", "r²SCAN climbing-image elastic band in the DFT code, 4 runs (98 atoms): 23 to 48 s each on one H100.", "r²SCAN single point, with a search for lower electronic states, in the DFT code, 6 runs (98 atoms): 24 to 28 s each on one H100.", "RPBE single point, with a search for lower electronic states, in the DFT code, 6 runs (98 atoms): 15 to 19 s each on one H100.", "r²SCAN vibrations, for some of the atoms, in the DFT code, 4 runs (98 atoms): 89 to 110 s each on one H100."]}